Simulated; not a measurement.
{"property": "formation energy and charge levels of a defect in a 2D semiconductor or insulator", "host": "monolayer h-BN (honeycomb)", "formula": "BN", "defect": "Co on a site of N", "symbol": "Co_N", "series": ["Atoms on a site of N, in monolayer h-BN, with what is put in changing", "Monolayers with Co on the site of an anion, with the host changing"], "method": "Plane-wave PAW DFT in our DFT code, on a free-standing monolayer that repeats only in its plane, with no symmetry and no vibrations. r²SCAN+rVV10 made 68 rough relaxations in a cell of 50 sites at one k-point, from different sites, remade bonds, random moves and net spins, and from the lowest neutral shapes among 120 relaxations in the learned potential PET-MAD and in another. r²SCAN+rVV10 relaxed the lowest few at each charge in the main cell of 162 sites at Γ, and HSE06, which has no dispersion here, relaxed the lowest few of those, and each charge's shape at the next. r²SCAN+rVV10 also tried HSE06's lowest. rev-vdW-DF2 relaxed only r²SCAN+rVV10's lowest, or failing that HSE06's. Each of these three functionals has its own lattice, which is held. Forces were brought under 0.025 eV/Å. The charges from −2 to +2 were tried. The screened hybrid is a single point on HSE06's structure. It is r²SCAN with a share of exact exchange that follows the sheet's calculated screening, from 18% at short range to 100% at long range. Spin–orbit coupling is only in the values that name it, which are single points with any moment along the normal. Each listed charge's lowest state in the main cell was tested by our DFT code's search for lower electronic states. A charged cell is corrected to a lone defect by our own form of the dielectric-slab correction (after Komsa and others, Phys. Rev. X 4, 031044), with r²SCAN+rVV10's static polarisabilities and the far atoms' potentials.", "lab_check_and_known_error": "This kind missed its lab check for levels, sites and ionisation energies, and passed it for the type of doping. The levels were measured by tunnelling in Mo and W dichalcogenides on substrates, while these sheets are free, and are themselves uncertain by 0.1 to 0.35 eV. With spin–orbit shifts added, HSE06's one-electron levels missed 21 measured depths by 0.30 eV on average (14% of the gap, against a mark of 10%), mostly by being shallower, and ordered 87% of clearly different pairs rightly. Its charge transition levels missed 12 by 0.29 eV (15%), the screened hybrid's by 0.27 (14%), and both ordered only 55% rightly. HSE06 had the measured type of doping in 24 of 26 cases, and the site, shape or spin in 10 of 14, some of them measured on thicker crystals, and two hosts' ionisation energies missed by 3% on average. Before doubtful measurements were set aside those were 25 of 29, 10 of 15 and, for three hosts, 6%. No formation energy was checked against a measurement. In r²SCAN+rVV10, and mostly in Mo and W dichalcogenides, a cell about twice as large moved formation energies and levels by 0.02 eV on average (under 1% of the mean energy or gap), though a shallow carrier's can move by 0.2. In that functional VASP repeated 49 formation energies to 0.02 eV on average (0.7% of their mean size), and 99 levels to under 0.01 eV (0.3% of the gap). In 59 cases from across this kind, a search with three times the starts found an HSE06 state that was over 0.1 eV lower (4% of a typical gap) at 10 of 195 charges, by up to 0.85 eV, though at none in a Mo or W dichalcogenide.", "definitions": "A defect counts as named while its guests stay near their sites and no other atom leaves its own by most of a bond. Other defects of the same atoms, such as swaps, weren't searched in full. Charge transition levels are thermodynamic, between the lowest shapes and spins found at each charge, and include the weakly screened energy of charging a sheet in vacuum. Of the band gaps, only the screened hybrid's and G₀W₀'s have that energy too, so a level just beyond another method's edge (a negative depth) can be inside a free sheet's gap. The screened hybrid's depths can be a few tenths of an eV too large, as its gap is mostly wider than G₀W₀'s and lacks spin–orbit coupling. A substrate or a dielectric would narrow the gap, and make donors and acceptors shallower. A carrier spreads over the cell if its mean weight on the outer half of the atoms is over 60% of that on all. A charge that is only such a carrier isn't counted, and a method that doesn't hold a charge has no value for its levels. A defect that is positive at mid-gap acts as a donor, and one that is negative as an acceptor, while a neutral one may still be a deep trap. There two charges are given where a level lies within 0.1 eV, and a neutral defect's spread carrier counts as given up. The screening length is 2π times the in-plane polarisability. One-electron levels are Kohn–Sham eigenvalues above that method's valence band, aligned by the far atoms with no charge correction. They're among the ten bands on either side of the last filled one, less those that spread over the cell. Without spin or spin–orbit coupling each holds two electrons. HSE06's solid reservoirs have r²SCAN+rVV10's cells, which are scaled to its own minimum unless they hold layers, chains or molecules. In a limit that is rich in one of the host's elements, the monolayer sets the other's, and no further compound is considered. A method in which the monolayer is unstable against its elements has no such limits. Heights count from the bent sheet, and nearest atoms are in Å from the defect's middle, with z along the normal. Moments are Hirshfeld's. A small v is a vacancy.", "notes": ["The bottom of this sheet's conduction band is a weakly bound state near the vacuum level, so depths from it are less sure.", "The functionals differ over magnetic metals, and HSE06 suits them least, so formation energies from metallic Co are less sure, though the levels don't rest on that. In HSE06, r²SCAN+rVV10 and rev-vdW-DF2 that metal has 2.0, 1.7 and 1.6 μB, and a cohesion of 3.2, 4.9 and 5.2 eV an atom.", "Co_N(-1) bends or strains the whole cell, so its energy depends on the cell's size.", "In HSE06 the level to the charge +2 lies well inside the valence band, and isn't listed.", "At the charge -2, HSE06 didn't hold a further electron at the defect."], "host_values": {"lattice_constants_Å": {"HSE06": [2.495], "r²SCAN+rVV10": [2.499], "rev-vdW-DF2": [2.509]}, "bonds_in_HSE06_Å": {"B–N": [1.44]}, "band_gap_eV": {"HSE06": 5.67, "screened hybrid": 7.72, "r²SCAN+rVV10": 5.21, "rev-vdW-DF2": 4.36, "r²SCAN+rVV10 with spin–orbit coupling": 5.21, "G₀W₀ from r²SCAN, on HSE06's structure": 7.34}, "valence_band_from_the_vacuum_eV": {"HSE06": -6.57, "screened hybrid": -7.85, "r²SCAN+rVV10": -6.04, "rev-vdW-DF2": -5.97, "r²SCAN+rVV10 with spin–orbit coupling": -6.04}, "static_screening_length_in_r²SCAN+rVV10_Å": 8.6, "formation_energy_eV_per_formula_unit": {"HSE06": -2.67, "r²SCAN+rVV10": -2.69, "rev-vdW-DF2": -2.55}}, "formation_energy_when_neutral_eV": {"caution": "Some of these results are doubtful; see the notes after them.", "from hcp Co and N₂ gas": {"HSE06": 7.77, "r²SCAN+rVV10": 7.94, "rev-vdW-DF2": 7.26}, "on the two limits": "They are lower bounds, since a guest's own compounds with the host's elements may form first, which can raise them by several eV.", "B-rich, with Co from hcp Co": {"HSE06": 5.1, "r²SCAN+rVV10": 5.25, "rev-vdW-DF2": 4.71}, "N-rich, with Co from hcp Co": {"HSE06": 7.77, "r²SCAN+rVV10": 7.94, "rev-vdW-DF2": 7.26}, "notes_on_the_results": {"caution": ["The defect bends or strains the whole cell, so its energies depend on the cell's size, and a substrate would change them."]}}, "charge_with_the_Fermi_level_at_mid_gap": {"HSE06": "0", "screened hybrid": "0", "r²SCAN+rVV10": "0", "rev-vdW-DF2": "0"}, "charges_stable_within_the_gap": {"HSE06": [1, 0, -1], "screened hybrid": [1, 0, -1]}, "charge_transition_levels": [{"transition": "(+1/0)", "from_the_vacuum_eV": {"HSE06": -5.18, "screened hybrid": -5.21, "r²SCAN+rVV10": -5.54, "rev-vdW-DF2": -6.0, "r²SCAN+rVV10 with spin–orbit coupling": -5.54}, "above_the_valence_band_eV": {"HSE06": 1.39, "screened hybrid": 2.64, "r²SCAN+rVV10": 0.5, "rev-vdW-DF2": -0.03, "r²SCAN+rVV10 with spin–orbit coupling": 0.5}, "below_the_conduction_band_eV": {"HSE06": 4.28, "screened hybrid": 5.08, "r²SCAN+rVV10": 4.71, "rev-vdW-DF2": 4.39, "r²SCAN+rVV10 with spin–orbit coupling": 4.71}}, {"transition": "(0/-1)", "from_the_vacuum_eV": {"HSE06": -1.71, "screened hybrid": -1.79, "r²SCAN+rVV10": -1.79, "rev-vdW-DF2": -1.96, "r²SCAN+rVV10 with spin–orbit coupling": -1.79}, "above_the_valence_band_eV": {"HSE06": 4.86, "screened hybrid": 6.05, "r²SCAN+rVV10": 4.26, "rev-vdW-DF2": 4.02, "r²SCAN+rVV10 with spin–orbit coupling": 4.25}, "below_the_conduction_band_eV": {"HSE06": 0.81, "screened hybrid": 1.67, "r²SCAN+rVV10": 0.95, "rev-vdW-DF2": 0.35, "r²SCAN+rVV10 with spin–orbit coupling": 0.95}}], "agreement_of_the_methods": "HSE06, r²SCAN+rVV10 and rev-vdW-DF2 agree on the sign of the formation energy from the elements, and span 0.68 eV, or 9% of the largest. HSE06, screened hybrid, r²SCAN+rVV10 and rev-vdW-DF2 agree on its charge at mid-gap. From the vacuum, the 4 functionals' (+1/0) levels span 0.82 eV, or 14% of HSE06's gap. From the vacuum, the 4 functionals' (0/-1) levels span 0.25 eV, or 4% of HSE06's gap.", "states": [{"charge": 1, "method": "HSE06", "net_spin_μB": 1, "structure": "One Co lies 1.30 Å along the normal and 0.08 Å sideways from a site of N, with 3 B at 1.88 and 1.96 (×2) Å. The sheet bends by 0.5 Å across the cell.", "largest_moments_μB": ["Co 1.16", "B -0.07"], "Bader_charges_e": ["Co -0.07"], "one_electron_levels_in_the_gap_eV": {"HSE06": ["2.77: up, empty, 53% on Co, 34% on B, 13% on N", "3.80: up, empty, 42% on B, 40% on Co, 18% on N", "3.93: up, empty, 42% on B, 39% on Co, 19% on N", "4.99: up, empty, 55% on B, 25% on Co, 20% on N", "2.77: down, empty, 56% on Co, 30% on B, 14% on N", "3.45: down, empty, 78% on Co, 15% on B, 7% on N", "4.18 (×2): down, empty, 48% on Co, 36% on B, 16% on N", "5.02: down, empty, 55% on B, 24% on Co, 21% on N"], "r²SCAN+rVV10 with spin–orbit coupling": ["1.14: empty", "2.05: empty", "2.32: empty", "2.91: empty", "3.08: empty", "3.16: empty", "3.28: empty", "4.39: empty", "4.42: empty", "5.01 (×4): empty", "5.18 (×2): empty"]}, "charge_correction_eV": 0.94, "nearest_atoms": ["Co 0.03 0.02 -1.74", "B -0.07 -1.54 -0.56", "B -1.37 0.71 -0.56", "B 1.32 0.76 -0.58", "N -1.28 2.13 -0.44", "N 1.21 -2.17 -0.45", "N -1.30 -2.19 -0.33", "N -2.55 -0.03 -0.33", "N 2.49 -0.01 -0.37", "N 1.23 2.16 -0.37", "B -0.02 2.87 -0.36", "B 2.48 -1.46 -0.36", "B -2.56 -1.48 -0.27"]}, {"charge": 0, "method": "HSE06", "net_spin_μB": 0, "structure": "One Co lies 1.25 Å along the normal from a site of N, with 3 B at 1.84 Å. The sheet bends by 0.7 Å across the cell.", "Bader_charges_e": ["Co -0.39"], "one_electron_levels_in_the_gap_eV": {"HSE06": ["0.02 (×2): filled, 56% on Co, 24% on B, 20% on N", "0.75 (×2): filled, 81% on Co, 11% on N, 8% on B", "0.82: filled, 68% on Co, 17% on N, 15% on B", "4.25: empty, 61% on Co, 30% on B, 10% on N", "5.38 (×2): empty, 42% on Co, 38% on B, 20% on N"], "r²SCAN+rVV10 with spin–orbit coupling": ["0.10 (×4): filled", "0.97 (×2): filled", "1.24 (×2): filled", "1.31 (×2): filled", "3.46 (×2): empty", "4.43 (×4): empty"]}, "nearest_atoms": ["Co 0.01 0.00 -1.84", "B 1.30 0.75 -0.77", "B 0.00 -1.50 -0.78", "B -1.31 0.76 -0.81", "N 2.50 0.00 -0.46", "N 1.25 -2.17 -0.46", "N 1.25 2.18 -0.50", "N -1.26 -2.17 -0.51", "N -1.27 2.18 -0.53", "N -2.52 0.01 -0.54", "B 2.49 -1.44 -0.38", "B -0.01 2.89 -0.46", "B -2.51 -1.44 -0.48"]}, {"charge": -1, "method": "HSE06", "net_spin_μB": 1, "structure": "One Co lies 1.35 Å along the normal from a site of N, with 3 B at 1.84 Å. The sheet bends by 0.5 Å across the cell.", "largest_moments_μB": ["Co 1.03"], "Bader_charges_e": ["Co -0.70"], "one_electron_levels_in_the_gap_eV": {"HSE06": ["0.43: up, filled, 86% on N, 14% on B", "0.88 (×2): up, filled, 60% on Co, 22% on B, 17% on N", "1.14: up, filled, 68% on Co, 16% on B, 16% on N", "1.72 (×2): up, filled, 85% on Co, 8% on N, 7% on B", "4.22: up, filled, 56% on Co, 33% on B, 10% on N", "0.43: down, filled, 86% on N, 14% on B", "1.34 (×2): down, filled, 55% on Co, 29% on B, 16% on N", "2.23 (×2): down, filled, 83% on Co, 9% on B, 8% on N", "2.80: down, filled, 55% on Co, 31% on B, 14% on N"], "r²SCAN+rVV10 with spin–orbit coupling": ["0.42 (×2): filled", "1.18 (×2): filled", "1.37 (×2): filled", "1.80: filled", "2.43: filled", "2.46: filled", "2.52: filled", "2.72: filled", "2.79: filled", "3.87: filled", "5.16: empty"]}, "charge_correction_eV": 0.96, "nearest_atoms": ["Co 0.00 0.00 -1.86", "B 0.00 -1.44 -0.71", "B -1.25 0.72 -0.71", "B 1.25 0.72 -0.71", "N -1.25 2.17 -0.40", "N 1.25 -2.16 -0.39", "N 2.50 0.00 -0.39", "N 1.25 2.17 -0.40", "N -2.50 0.00 -0.39", "N -1.25 -2.16 -0.39", "B 2.49 -1.44 -0.33", "B 0.00 2.87 -0.33", "B -2.49 -1.44 -0.33"]}], "lowest_neutral_shapes_of_the_search": [{"method": "r²SCAN+rVV10, roughly, in the small cell", "above_the_lowest_eV": 0.0, "net_spin_μB": 0, "structure": "One Co lies 1.24 Å along the normal from a site of N, with 3 B at 1.84 Å. The sheet bends by 0.3 Å across the cell."}, {"method": "r²SCAN+rVV10, roughly, in the small cell", "above_the_lowest_eV": 2.4, "net_spin_μB": 4, "structure": "One Co lies 1.57 Å along the normal from a site of N, with 3 B at 2.03 (×2) and 2.10 Å. The sheet bends by 0.4 Å across the cell."}], "run_times": ["r²SCAN+rVV10 single point in our DFT code (50 atoms): 9 s on 4 vCPUs (AMD EPYC).", "r²SCAN+rVV10 rough relaxations of the search, up to eight in turn, in our DFT code, 16 runs (50 atoms): 43 to 2,619 s each on 4 vCPUs (AMD EPYC, Intel Xeon).", "relaxations with a learned potential, and not DFT (50 atoms): 10 s on one shared H100.", "relaxations with the learned potential PET-MAD, and not DFT (50 atoms): 68 s on 16 vCPUs (Intel Xeon).", "r²SCAN+rVV10 single point in our DFT code, 5 runs (162 atoms): 28 to 265 s each on 16 vCPUs (AMD EPYC, Intel Xeon).", "r²SCAN+rVV10 relaxation in our DFT code, 7 runs (162 atoms): 279 to 1,454 s each on 16 vCPUs (AMD EPYC, Intel Xeon).", "HSE06 single point in our DFT code (162 atoms): 16 s on one H200.", "HSE06 relaxation in our DFT code, 3 runs (162 atoms): 456 to 1,088 s each on 16 vCPUs (AMD EPYC, AMD EPYC 9755, Intel Xeon).", "HSE06 relaxation in our DFT code, 4 runs (162 atoms): 26 to 32 s each on one H100.", "HSE06 search for a lower electronic state in our DFT code, 4 runs (162 atoms): 54 to 94 s each on one H100.", "screened hybrid single point in our DFT code (162 atoms): 33 s on one H200.", "screened hybrid single point with a search for a lower electronic state in our DFT code, 4 runs (162 atoms): 46 to 229 s each on one H100.", "rev-vdW-DF2 single point in our DFT code (162 atoms): 27 s on 16 vCPUs (AMD EPYC).", "rev-vdW-DF2 relaxation with a search for a lower electronic state in our DFT code, 4 runs (162 atoms): 244 to 436 s each on 16 vCPUs (AMD EPYC, Intel Xeon).", "r²SCAN+rVV10 search for a lower electronic state in our DFT code, 3 runs (162 atoms): 177 to 679 s each on 16 vCPUs (AMD EPYC, Intel Xeon).", "r²SCAN+rVV10 spin–orbit single point in our DFT code (162 atoms): 14 s on one H200.", "r²SCAN+rVV10 spin–orbit single point with a search for a lower electronic state in our DFT code, 3 runs (162 atoms): 26 to 39 s each on one H100."]}